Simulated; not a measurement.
{"formula": "CoPt7", "space_group": "Fm-3m", "property": "relaxed structure and formation energy", "method": {"name": "r²SCAN", "program": "dft", "known_error": "On magnetic metals in our tests, it missed measured formation enthalpies by 0.08 eV per atom and volumes by 2% on average. Its competing phases and elements may have used one too. Put on one zero, their energies agreed within 0.13 meV per atom in nine of ten, but about one magnetic run in fifty ended in another state."}, "notes": ["A learned potential took the relaxation's first steps, and DFT finished it. No distortion of lower symmetry was looked for, except any that an order of spins or orbitals brings, so the crystal may be unstable against one.", "The values with spin–orbit coupling rest on a further run, with no atom moved and the spins started along c. All the others leave it out.", "The hull is built from a list of measured and predicted phases of these elements, in the same method. Most of those were relaxed by a learned potential and then loosely by DFT, which in a few left the potential's cell as it was.", "In our tests the cohesive energies of 22 transition metals missed by 0.4 eV per atom on average, and a compound carries its elements' errors in proportion.", "The states at the Fermi level are averaged over about 0.1 eV.", "A label such as Pt1 counts that element's sites, in the structure's order.", "The formation energy is relative to ferromagnetic fcc Co (lower in r²SCAN than its usual form) and fcc Pt.", "Our list of phases has no other structure of this formula, so none was compared.", "r²SCAN puts the magnetic metals Cr, Fe and Co too low in energy beside many of their compounds, so one that has been made can seem unstable, most of all where that element is among its competing phases. In our tests, the formation energies of CoSb, Co₂P, Zr₂Co, HfCo₂, FeGe, FeSi and Cr₃Si lay about 0.1 to 0.2 eV per atom above measured ones, but those of Pt's alloys with Cr or Fe (CrPt₃, FePt, FePt₃ and Fe₃Pt) lay about as far below.", "r²SCAN can give a metal moments that are too large, or that the real one lacks, and can choose the wrong order."], "values": {"formation_energy_eV_per_atom": -0.081, "energy_above_hull_meV_per_atom": 3, "cohesive_energy_eV_per_atom": 5.64, "band_gap_eV": 0.0, "states_at_fermi_level_per_eV_per_atom": 0.94, "unenhanced_sommerfeld_coefficient_mJ_per_K2_per_mol_of_atoms": 2.21, "density_g_per_cm3": 19.78, "volume_Å3_per_atom": 14.95, "magnetic_order": "ferromagnetic", "kind_of_order_is_decided_in_this_method": true, "net_moment_μB_per_formula_unit": 4.71, "formation_energy_with_spin_orbit_eV_per_atom": -0.077, "band_gap_with_spin_orbit_eV": 0.0, "states_at_fermi_level_with_spin_orbit_per_eV_per_atom": 0.96, "dimensions_of_bonding": 3, "is_polar": false, "nearest_neighbours_Å": {"Co–Pt": 2.77, "Pt–Pt": 2.77}, "neighbours": {"Co": "12 Pt at 2.77 Å [cuboctahedron]", "Pt1": "12 Pt at 2.77 Å [cuboctahedron]", "Pt2": "2 Co at 2.77 Å and 10 Pt at 2.77 Å [cuboctahedron]"}, "lowest_mixture_of_other_formulas": [{"formula": "CoPt8", "space_group": "I4/mmm", "share_of_atoms": 0.875, "formation_energy_eV_per_atom": -0.078, "structure_is_from": "OQMD"}, {"formula": "Co2Pt7", "space_group": "Fmmm", "share_of_atoms": 0.125, "formation_energy_eV_per_atom": -0.123, "structure_is_by_analogy": true}], "energy_above_that_mixture_meV_per_atom": 3}, "structure": {"cell": {"a": 7.821}, "sites": [["Co", "4a", 0, 0, 0], ["Pt", "4b", 0.5, 0.5, 0.5], ["Pt", "24d", 0, 0.25, 0.25]], "relaxed_in": "r²SCAN", "before_relaxation": {"source": "a calculated one from the Alexandria database", "space_group": "Fm-3m", "cell": {"a": 7.866}, "sites": [["Co", "4a", 0, 0, 0], ["Pt", "4b", 0.5, 0.5, 0.5], ["Pt", "24d", 0, 0.25, 0.25]]}}, "notes_on_the_results": {"notes": ["The relaxed crystal is itself among the listed phases, one from Alexandria."]}, "run_times": {"relaxation_and_ground_state": ["The learned potential PET-OMat, first guess at the structure, which DFT may not use (8 atoms): 10 s on 4 vCPUs (AMD EPYC).", "r²SCAN single point, 6 runs (8 atoms): from 7 s (7×7×7 k-mesh, light settings) to 12 s (9×9×9 k-mesh, spin-polarised) on 4 vCPUs (AMD EPYC), summing to 54 s.", "r²SCAN single point, 4 runs (spin-polarised): from 12 s (16 atoms, 216 k-points, light settings) to 32 s (32 atoms, 128 k-points, light settings) on 16 vCPUs (AMD EPYC), summing to 74 s.", "r²SCAN relaxation (8 atoms, 7×7×7 k-mesh, spin-polarised, 4 steps): 11 s on 4 vCPUs (AMD EPYC).", "r²SCAN relaxation (16 atoms, 392 k-points, spin-polarised, 4 steps): 27 s on 16 vCPUs (AMD EPYC).", "r²SCAN single point with band energies (8 atoms, 9×9×9 k-mesh, bands at 72 k-points, spin-polarised): 20 s on 4 vCPUs (AMD EPYC).", "r²SCAN single point with density of states (8 atoms, 6×6×6 k-mesh, 12×12×12 k-mesh for the density of states, spin-polarised): 19 s on 4 vCPUs (AMD EPYC).", "r²SCAN+SOC single point with density of states (8 atoms, 6×6×6 k-mesh, 12×12×12 k-mesh for the density of states): 84 s on 16 vCPUs (AMD EPYC).", "Together these used 57 vCPU-minutes."]}}